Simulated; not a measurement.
{"material": "Nb2AlC", "structure_type": "211 MAX phase", "space_group": "P6_3/mmc (194)", "method": "Plane-wave PAW DFT, on a perfect, fully ordered crystal. r²SCAN, PBEsol and RPBE each relaxed it at 0 K within its space group, and searched its primitive cell for a lower electronic or magnetic state. Each keeps its own lattice. The main method is r²SCAN, whose lattice and moments any further method takes, with no such search. Spin–orbit coupling is left out unless it's named. The linearised Boltzmann equation was solved with harmonic phonons and their couplings from density-functional perturbation theory. It leaves out thermal expansion, anharmonicity, defects, and scattering by other electrons or by spins. A mean resistivity is that of the mean conductivity. A mean free path is the Fermi surface's ρλ over the resistivity, unless it's weighted by the current.", "lab_check": "This method missed its lab check. At room temperature the main method differed from the measured phonon-limited resistivities of 10 compounds by a factor of 1.6 on average (7 too low). Studies of one compound can differ by 70%. It differed from 16 less certain values, most of which include defects' resistance, by a factor of 1.9 on average (15 too low).", "conventional_cell_by_method": {"r²SCAN": {"a_A": 3.1052, "c_A": 13.949}, "PBEsol": {"a_A": 3.0921, "c_A": 13.845}, "RPBE": {"a_A": 3.1332, "c_A": 14.0177}}, "primitive_cell_in_r²SCAN": {"vectors_A": [[3.1052, 0.0, 0.0], [-1.5526, 2.6892, 0.0], [0.0, 0.0, 13.949]], "fractional_sites": [["Al", 0.3333, 0.6667, 0.75], ["Al", 0.6667, 0.3333, 0.25], ["Nb", 0.3333, 0.6667, 0.0894], ["Nb", 0.6667, 0.3333, 0.5894], ["Nb", 0.6667, 0.3333, 0.9106], ["Nb", 0.3333, 0.6667, 0.4106], ["C", 0.0, 0.0, 0.0], ["C", 0.0, 0.0, 0.5]]}, "by_method": {"r²SCAN": {"resistivity_uohm_cm": {"295 K": {"along a": 11.9, "along c": 58.5, "mean": 16.2}, "373 K": {"along a": 16.0, "along c": 78.7, "mean": 21.8}, "673 K": {"along a": 31.1, "along c": 153.0, "mean": 42.3}}, "at_295_K": {"mean_free_path_nm": {"along a": 8.37, "along c": 7.15}, "current_weighted_mean_free_path_nm": {"along a": 9.41, "along c": 7.81}}, "on_the_0_K_Fermi_surface": {"electron_phonon_coupling": 0.35, "transport_coupling": {"along a": 0.37, "along c": 0.343}, "log_mean_phonon_meV": 26.6, "squared_plasma_energy_eV2": {"along a": 31.0, "along c": 6.09}}}, "PBEsol": {"resistivity_uohm_cm": {"295 K": {"along a": 12.0, "along c": 53.0, "mean": 16.2}, "373 K": {"along a": 16.0, "along c": 70.7, "mean": 21.5}, "673 K": {"along a": 30.1, "along c": 135.0, "mean": 40.7}}, "at_295_K": {"mean_free_path_nm": {"along a": 8.35, "along c": 6.94}, "current_weighted_mean_free_path_nm": {"along a": 9.45, "along c": 7.78}}, "on_the_0_K_Fermi_surface": {"electron_phonon_coupling": 0.347, "transport_coupling": {"along a": 0.361, "along c": 0.338}, "log_mean_phonon_meV": 26.5, "squared_plasma_energy_eV2": {"along a": 28.6, "along c": 6.37}}}, "RPBE": {"resistivity_uohm_cm": {"295 K": {"along a": 13.7, "along c": 59.1, "mean": 18.4}, "373 K": {"along a": 18.1, "along c": 78.4, "mean": 24.4}, "673 K": {"along a": 33.9, "along c": 148.0, "mean": 45.7}}, "at_295_K": {"mean_free_path_nm": {"along a": 7.52, "along c": 6.29}, "current_weighted_mean_free_path_nm": {"along a": 8.51, "along c": 7.04}}, "on_the_0_K_Fermi_surface": {"electron_phonon_coupling": 0.364, "transport_coupling": {"along a": 0.381, "along c": 0.355}, "log_mean_phonon_meV": 25.3, "squared_plasma_energy_eV2": {"along a": 26.8, "along c": 6.07}}}, "r²SCAN with spin–orbit coupling": {"resistivity_uohm_cm": {"295 K": {"along a": 12.1, "along c": 62.6, "mean": 16.5}, "373 K": {"along a": 16.3, "along c": 84.5, "mean": 22.2}, "673 K": {"along a": 31.6, "along c": 166.0, "mean": 43.2}}, "at_295_K": {"mean_free_path_nm": {"along a": 8.22, "along c": 6.92}, "current_weighted_mean_free_path_nm": {"along a": 9.27, "along c": 7.59}}, "on_the_0_K_Fermi_surface": {"electron_phonon_coupling": 0.354, "transport_coupling": {"along a": 0.374, "along c": 0.347}, "log_mean_phonon_meV": 26.6, "squared_plasma_energy_eV2": {"along a": 30.8, "along c": 5.79}}}}, "mean_resistivity_at_295_K": {"range_across_methods_as_percent_of_their_mean": 13.0, "over_copper's_in_the_same_functional": {"r²SCAN": 9.74, "PBEsol": 9.96, "RPBE": 9.87, "r²SCAN with spin–orbit coupling": 9.96}}, "convergence_in_r²SCAN_at_295_K": {"meshes": {"electrons": [20, 20, 4], "phonons": [5, 5, 1], "scattering": [20, 20, 8]}, "compared_with": "only a scattering mesh of half the divisions", "largest_change_of_the_resistivity_along_an_axis_percent": 0.3}, "run_times": ["r²SCAN relaxation of the crystal, with a search for lower electronic states, in the DFT code (8 atoms): 81 s on 32 vCPUs (AMD EPYC).", "PBEsol relaxation of the crystal, with a search for lower electronic states, in the DFT code (8 atoms): 24 s on 32 vCPUs (AMD EPYC).", "RPBE relaxation of the crystal, with a search for lower electronic states, in the DFT code (8 atoms): 25 s on 32 vCPUs (AMD EPYC).", "r²SCAN phonons and phonon-limited resistivity, in the DFT code, 2 runs (8 atoms): 663 to 849 s each on 32 vCPUs (AMD EPYC).", "PBEsol phonons and phonon-limited resistivity, in the DFT code, 2 runs (8 atoms): 435 to 442 s each on 32 vCPUs (AMD EPYC).", "RPBE phonons and phonon-limited resistivity, in the DFT code, 2 runs (8 atoms): 464 to 550 s each on 32 vCPUs (AMD EPYC).", "r²SCAN with spin–orbit coupling phonons and phonon-limited resistivity, in the DFT code, 2 runs (8 atoms): 2,972 to 4,282 s each on 32 vCPUs (AMD EPYC, Intel Xeon)."]}